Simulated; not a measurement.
{"formula": "C20H18CdN8O10", "space_group": "P-1", "property": "effective masses", "method": {"name": "r²SCAN+rVV10 without spin–orbit coupling or phonons, as the bare bands' conductivity masses, averaged over each edge's carriers at 300 K", "program": "The DFT code and BoltzTraP2 26.3.1"}, "notes": ["A carrier's mass is the harmonic mean over directions.", "The distance to the next band is the least at one k-point, among the states within 0.1 eV of the edge.", "A density-of-states mass gives the effective density of states at 300 K, and can lie under the conductivity mass where a band isn't parabolic.", "Values are capped at 50 mₑ. A heavier mass is only rough, and the interpolation's noise can make it far too light.", "Coordinates of k are in the reciprocal axes of the conventional cell."], "caution": "The crystal's structure or ground state is in some doubt; see the notes after the results.", "structure": {"cell": {"a": 6.928, "b": 8.047, "c": 11.098, "alpha": 82.52, "beta": 73.49, "gamma": 88.02}, "sites": [["Cd", "1a", 0, 0, 0], ["C", "2i", 0.1308, 0.6481, 0.5851], ["C", "2i", 0.1891, 0.1976, 0.5875], ["C", "2i", 0.2197, 0.8109, 0.7363], ["C", "2i", 0.2727, 0.7472, 0.621], ["C", "2i", 0.3265, 0.5596, 0.0824], ["C", "2i", 0.3315, 0.0878, 0.3896], ["C", "2i", 0.3588, 0.1785, 0.4838], ["C", "2i", 0.4019, 0.3829, 0.1022], ["C", "2i", 0.4246, 0.6534, 0.4265], ["C", "2i", 0.4564, 0.751, 0.5273], ["O", "2i", 0.0449, 0.3856, 0.357], ["O", "2i", 0.1577, 0.255, 0.9064], ["O", "2i", 0.2785, 0.9651, 0.0711], ["O", "2i", 0.4534, 0.3724, 0.672], ["O", "2i", 0.4922, 0.6715, 0.0175], ["N", "2i", 0.0465, 0.2126, 0.6707], ["N", "2i", 0.1689, 0.8596, 0.8342], ["N", "2i", 0.2314, 0.5952, 0.4697], ["N", "2i", 0.3139, 0.0116, 0.3117], ["H", "2i", 0.1653, 0.5251, 0.4205], ["H", "2i", 0.1787, 0.2764, 0.8157], ["H", "2i", 0.2189, 0.5663, 0.0261], ["H", "2i", 0.2721, 0.9628, 0.1604], ["H", "2i", 0.2891, 0.2717, 0.9189], ["H", "2i", 0.2541, 0.6051, 0.1728], ["H", "2i", 0.277, 0.2964, 0.1462], ["H", "2i", 0.3719, 0.8766, 0.039], ["H", "2i", 0.4961, 0.6234, 0.8377]], "relaxed_in": "r²SCAN+rVV10", "starting_structure": "a measured one from the Crystallography Open Database"}, "values": {"electron_mass_mₑ": 3.1, "electron_masses_by_direction_mₑ": {"along a": 1.5, "along b": 3.5, "normal to the ab plane": "over 50"}, "electron_density_of_states_mass_mₑ": 4.3, "effective_density_of_conduction_states_at_300_K_per_cm3": 2.2e+20, "conduction_bottom_at": "zone-boundary point k = (0, 0, 0.5)", "distance_to_the_next_conduction_band_eV": 0.19, "hole_mass_mₑ": 10, "hole_masses_by_direction_mₑ": {"at 2° from b": 4.6, "at 6° from the normal to the bc plane": 16, "at 11° from the normal to the ab plane": 48}, "hole_density_of_states_mass_mₑ": 6.8, "effective_density_of_valence_states_at_300_K_per_cm3": 4.5e+20, "valence_top_at": "zone-boundary point k = (0.5, 0.5, 0.5)", "distance_to_the_next_valence_band_eV": 0.11}, "ground_state": {"method": "r²SCAN+rVV10", "program": "dft", "energy_above_hull_meV_per_atom": 275, "magnetic_order": "none"}, "notes_on_the_results": {"notes": ["Electrons, whose edge lies at the zone-boundary point k = (0, 0, 0.5): 1.49 mₑ along a, 3.53 along b and 1100 normal to the ab plane, with a harmonic mean of 3.14. Their density-of-states mass, with all bands and valleys, is 4.30 mₑ. At the edge's own wavevector, the next band lies 0.45 eV higher. Among the states within 0.1 eV of the edge, that vertical distance falls to about 0.19 eV.", "The remaining notes are on the crystal's structure and ground state.", "Its volume ends 6% smaller than in the measured structure from which it began. The calculation leaves out thermal and zero-point expansion.", "In our tests on crystals of molecules, so narrow a gap in r²SCAN+rVV10 was typically 25 to 40% narrower than HSE06's, which may itself be too narrow."], "on_the_method": {"known_error": "We have no test on crystals of molecules or on bands as narrow as its electrons' and holes', whose masses depend strongly on the functional, and whose real carriers often hop as small polarons."}}, "run_times": {"this_property": ["r²SCAN+rVV10 single point with band energies, 5 runs (57 atoms, 18 k-points): from 13 s (bands at 52 k-points) to 4.8 min (bands at 300 k-points) on 16 vCPUs, summing to 7.6 min.", "BoltzTraP2, band interpolation and Boltzmann transport (57 atoms, 4 bands, 353 irreducible k-points): 9 s on 4 vCPUs (AMD EPYC).", "Together these used 2.0 vCPU-hours."]}}